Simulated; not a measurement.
{"formula": "V3As2O9", "space_group": "P4bm", "property": "effective masses", "method": {"name": "r²SCAN+U+rVV10 without spin–orbit coupling or phonons, as the bare bands' conductivity masses, averaged over each edge's carriers at 300 K", "program": "The DFT code and BoltzTraP2 26.3.1"}, "notes": ["A carrier's mass is the harmonic mean over directions.", "The distance to the next band is the least at one k-point, among the states within 0.1 eV of the edge.", "The masses are averaged over magnetic domains.", "The moments are held in their order, which a real crystal may have lost at 300 K. Another order, even of nearly the same energy, can halve or double a heavy mass.", "Values are capped at 50 mₑ. A heavier mass is only rough, and the interpolation's noise can make it far too light.", "These masses can depend strongly on the U, and with the same U two codes differed by a quarter in one of our tests. Real carriers in such a crystal may hop as small polarons, which are left out.", "The remaining notes are on the crystal's structure and ground state.", "r²SCAN+U+rVV10 can choose the wrong magnetic order, or give one to a crystal that really has none.", "A U can give moments to a compound with one d electron that really has none, as it does the metal SrVO₃, and VO₂, whose ions really pair."], "caution": "Some of these results are doubtful; see the notes after them.", "values": {"electron_mass_mₑ": 6.0, "electron_masses_by_direction_mₑ": {"in the ab plane": "over 50", "along c": 2.1}, "electron_density_of_states_mass_mₑ": 8.4, "effective_density_of_conduction_states_at_300_K_per_cm3": 6.1e+20, "distance_to_the_next_conduction_band_of_its_spin_eV": 0.0, "hole_mass_mₑ": 16, "hole_masses_by_direction_mₑ": {"in the ab plane": "over 50", "along c": 6.3}, "hole_density_of_states_mass_mₑ": 13, "effective_density_of_valence_states_at_300_K_per_cm3": 1.2e+21, "distance_to_the_next_valence_band_of_its_spin_eV": 0.0}, "structure": {"cell": {"a": 9.048, "c": 4.178}, "sites": [["V", "2a", 0, 0, 0], ["V", "4c", 0.1136, 0.6136, 0.061], ["As", "4c", 0.298, 0.798, 0.6941], ["O", "2a", 0, 0, 0.3847], ["O", "4c", 0.1182, 0.6182, 0.4488], ["O", "4c", 0.4031, 0.9031, 0.9775], ["O", "8d", 0.1245, 0.8207, 0.9101]], "relaxed_in": "r²SCAN+U+rVV10 (U = 1 eV on V)", "starting_structure": "a calculated one from the Materials Project"}, "ground_state": {"method": "r²SCAN+U+rVV10", "program": "dft", "energy_above_hull_meV_per_atom": 28, "magnetic_order": "antiferromagnetic", "kind_of_order_is_decided_in_this_method": false}, "notes_on_the_results": {"notes": ["Electrons: 120 mₑ in the ab plane and 2.08 along c, with a harmonic mean of 6.03. Their density-of-states mass, with all bands and valleys, is 8.39 mₑ. Two bands of one spin meet at the edge.", "Holes: 85 mₑ in the ab plane and 6.28 along c, with a harmonic mean of 16.4. Their density-of-states mass, with all bands and valleys, is 13.3 mₑ. At the edge's own wavevector, the next band of its spin lies 0.03 eV lower. Among the states within 0.1 eV of the edge, that vertical distance falls to zero.", "The gap of these bands, 2.20 eV, is well under HSE06's, 3.71, but HSE06 can overstate the gaps of such compounds, so either may be the nearer.", "The magnetic cell is twice as large as the crystal's primitive cell. That folds the bands, so the next band can be the same one, brought from another wavevector.", "The remaining notes are on the crystal's structure and ground state.", "The crystal lies 28 meV per atom above another structure of this formula, one from the Materials Project in space group Cm.", "The magnetic order is undecided, since the lowest states are too close to rank with confidence."], "on_the_method": {"known_error": "We have no test on magnets or on bands as narrow as its electrons' and holes', whose masses depend strongly on the functional and the U, and whose real carriers often hop as small polarons."}}, "run_times": {"this_property": ["r²SCAN+U+rVV10 single point with band energies, 7 runs (56 atoms, 56 k-points, spin-polarised): from 91 s (bands at 12 k-points) to 7.0 min (bands at 160 k-points) on 16 vCPUs (AMD EPYC), summing to 37 min.", "BoltzTraP2, band interpolation and Boltzmann transport (56 atoms, 36 bands, 143 irreducible k-points): 9 s on 4 vCPUs (AMD EPYC).", "Together these used 9.8 vCPU-hours."]}}